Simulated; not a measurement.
{"material": "amorphous SiO₂/largely crystalline HfO₂ with an oxide layer of 50% Be and 50% Nb", "family": "dipole layers between amorphous silica and largely crystalline hafnia", "design": {"dopant": "Nb", "codopant": "Be", "share": 50}, "added_cations_1e14_per_cm2": {"Be": 3.63, "Nb": 3.63}, "method": "Learned potentials made this structure. NEP89 quenched the two films, and PET-MAD relaxed them, and then, with every mass set to 25 u, melted the middle of the stack at 5000 K, held it at 3200 K for 4.5 ps, cooled it to 1400 K in 9 ps and then to 100 K, and relaxed it. r²SCAN at 500 eV (PAW, Γ point, dipole correction) then relaxed it for up to 12 steps, towards 0.12 eV/Å. Atoms tagged 0 stayed where the potentials put them, and those tagged 2 moved as one body. The undoped stacks' and crystalline oxides' values were calculated beforehand in the DFT code, with the same PAW files. A threshold shift is the vacuum step of a blank, which is the same stack with a layer of HfO₂, less this stack's.", "check_against_measurements": "This method missed its check: for six elements, differences between mean shifts were 0.32 V off, where 0.25 was allowed and predicting no change gives 0.44. That supports a large change's direction, and not its size. The other quantities are unchecked. No measured shift was compared for Be. No measured shift was compared for Nb.", "limits": "There is no silicon channel, gate metal or fixed charge, and the layer was put at the interface by hand. The potentials have no explicit long-range electrostatics. PET-MAD's energies favour large dipoles more than r²SCAN's do, so it probably exaggerates differences between layers. The slab's free faces can set its gap. The melt's height is fixed by an assumed volume for each oxide, which the added thickness mostly repeats.", "note": "This is one small glass. Its step scatters from glass to glass by 0.6 to 1.2 V, depending on the layer, so only the mean of many is a prediction. A state's shares are as the DFT code divides it among the atoms, and another division would give other shares.", "zero_of_the_shifts": "The blank only adds HfO₂ to HfO₂, which should shift nothing, yet its vacuum step lies 0.26 ± 0.05 V from that of the stack with no layer, for an unknown cause. So the zero of these shifts is unsure by about that much, and those from the blank were mostly more negative than the measured ones. This layer's mean shift is negative from the blank and positive from the stack with no layer, so the calculation doesn't show which way it moves a threshold.", "threshold_shift_of_all_cells_V": {"mean": -0.103, "standard_error": 0.074, "cells": 126, "mean_from_the_stack_with_no_layer": 0.166}, "r2SCAN": {"vacuum_step_hafnia_less_silica_eV": -1.382, "slab_gap_eV": 3.578, "highest_filled_state_shares": {"O": 0.94, "Si": 0.04, "Hf": 0.0, "Nb": 0.0, "Be": 0.03}, "lowest_empty_state_shares": {"O": 0.32, "Si": 0.01, "Hf": 0.01, "Nb": 0.66, "Be": 0.0}, "threshold_shift_V": -0.459, "largest_force_left_eV_per_angstrom": 0.07, "dopants": {"Be": {"effective_coordination_number": 3.04, "oxygen_bond_angstrom": 1.548, "share_of_its_oxygens_on_Si": 0.38, "share_of_its_oxygens_on_Hf": 0.38}, "Nb": {"effective_coordination_number": 4.22, "oxygen_bond_angstrom": 1.873, "share_of_its_oxygens_on_Si": 0.31, "share_of_its_oxygens_on_Hf": 0.38}}, "Si_O_Si_bridges": 43, "oxygens_on_one_Si": 10, "O_O_bonds": 0}, "structure_from_the_learned_potentials": {"cell_angstrom": [10.5, 10.5, 29.0], "elements": "O Si O Si O O Si Si O Si O Si O O O O Si O O O O Si Si O O O Si O O O O O Si O O O O Si O O O O Si O O Si Si Si O O O Si O O Si O O O O O O Si Si O O O O O Si Si Si Si O Hf O O Hf O O O Hf Hf O O O Hf O Hf O Hf O O Hf O O O O Hf O O O O O Hf Hf O O Hf Hf O O Hf Hf O Hf O O Hf O O O O O O O O Hf O Hf O Hf O O O O O O Hf O O O Hf Hf Hf Nb O O Nb Be O O O O O O O Be Be Be O Nb O Nb O O O", "tags": "0011100001111100010101111001100101010111011010111111001101100000000000111122222221121211112122221211111121212222222221211112222111221212111121111111111111111111111111", "positions_angstrom": [[10.264, 2.8, 5.541], [2.263, 7.018, 7.086], [4.486, 8.462, 9.881], [6.751, 0.381, 12.222], [1.803, 8.761, 10.611], [3.798, 2.827, 8.331], [10.419, 5.594, 7.581], [8.931, 3.667, 6.05], [3.517, 6.931, 6.083], [2.445, 6.239, 12.657], [6.165, 2.957, 9.846], [4.636, 3.498, 9.582], [7.875, 4.256, 11.518], [4.105, 0.255, 10.678], [2.628, 7.058, 8.666], [5.298, 7.05, 7.907], [6.586, 6.3, 8.499], [7.486, 1.744, 11.856], [7.691, 7.498, 8.564], [8.945, 6.578, 10.732], [1.378, 5.684, 6.903], [0.391, 2.039, 15.181], [3.905, 0.232, 12.316], [8.88, 2.471, 9.897], [0.389, 0.3, 11.256], [4.754, 1.205, 6.389], [3.985, 2.627, 6.726], [6.536, 9.944, 10.893], [0.298, 1.972, 13.523], [5.816, 10.239, 8.36], [1.142, 0.468, 6.172], [3.832, 9.28, 13.132], [9.658, 3.0, 8.611], [2.556, 1.002, 12.668], [2.437, 2.69, 6.178], [1.96, 4.831, 9.904], [10.167, 6.987, 8.358], [7.592, 5.833, 11.281], [4.459, 5.027, 9.128], [6.746, 1.229, 15.233], [7.506, 3.908, 5.264], [7.655, 10.056, 13.275], [5.266, 9.887, 9.89], [3.308, 9.922, 7.482], [1.057, 7.094, 15.954], [5.055, 7.336, 6.319], [0.555, 9.68, 10.098], [9.077, 7.524, 9.427], [6.55, 5.862, 10.048], [3.78, 3.21, 10.942], [9.614, 8.953, 9.965], [2.278, 3.853, 11.104], [1.452, 8.335, 6.578], [1.031, 9.946, 8.578], [3.028, 7.862, 10.128], [1.171, 2.694, 11.17], [5.306, 8.948, 6.096], [1.09, 7.049, 13.068], [3.163, 6.771, 11.295], [5.923, 6.235, 5.454], [10.247, 4.506, 8.764], [1.723, 9.815, 7.156], [6.281, 4.722, 6.025], [6.855, 5.044, 7.514], [4.933, 3.802, 6.097], [8.547, 2.899, 7.433], [9.44, 5.187, 6.36], [0.447, 2.175, 8.026], [0.943, 2.064, 6.457], [4.836, 10.209, 7.054], [1.066, 1.461, 12.195], [7.551, 2.893, 10.738], [4.016, 5.217, 20.002], [0.533, 9.247, 18.59], [0.608, 6.318, 23.673], [0.603, 8.76, 23.734], [9.358, 2.372, 23.312], [2.354, 6.368, 21.714], [4.104, 6.317, 23.671], [2.355, 1.12, 21.73], [2.354, 7.614, 23.303], [4.028, 4.105, 18.131], [9.438, 8.027, 18.088], [9.354, 9.092, 21.921], [3.699, 7.952, 16.198], [5.857, 2.372, 23.312], [4.117, 10.473, 19.961], [5.916, 1.366, 19.658], [0.456, 3.43, 16.012], [2.348, 6.608, 19.606], [5.852, 6.372, 21.713], [8.796, 6.83, 14.535], [0.607, 4.955, 22.196], [2.355, 3.838, 21.915], [7.606, 8.76, 23.736], [0.606, 3.517, 23.73], [7.558, 10.454, 20.04], [9.355, 7.616, 23.304], [9.4, 10.498, 18.212], [5.873, 8.112, 18.072], [2.224, 8.14, 18.092], [4.027, 0.164, 16.34], [4.226, 2.532, 19.543], [9.401, 6.59, 19.574], [4.105, 10.207, 22.212], [0.638, 0.018, 20.135], [9.358, 6.368, 21.717], [0.377, 3.838, 18.018], [7.606, 10.208, 22.214], [5.857, 3.843, 21.917], [7.606, 1.075, 23.689], [2.356, 2.37, 23.312], [0.605, 10.207, 22.213], [9.359, 3.838, 21.913], [7.609, 4.954, 22.194], [0.609, 1.073, 23.689], [4.103, 8.758, 23.732], [9.327, 1.398, 19.637], [4.106, 1.072, 23.688], [2.285, 3.038, 18.125], [3.567, 6.48, 13.827], [0.602, 7.776, 19.985], [9.196, 2.727, 18.053], [5.856, 9.096, 21.925], [7.609, 3.517, 23.727], [5.856, 1.124, 21.73], [5.854, 7.614, 23.303], [0.689, 5.23, 19.825], [7.687, 9.169, 18.366], [2.2, 4.665, 12.529], [4.105, 4.954, 22.195], [2.354, 9.093, 21.921], [7.624, 5.238, 20.102], [9.356, 1.119, 21.731], [7.624, 7.694, 19.802], [7.604, 6.32, 23.667], [4.418, 3.046, 16.335], [2.35, 1.535, 19.592], [0.538, 2.506, 19.719], [7.593, 2.555, 20.024], [4.105, 3.515, 23.728], [7.637, 3.984, 18.529], [4.164, 9.212, 18.254], [5.838, 6.637, 19.565], [8.387, 10.45, 15.004], [6.315, 2.52, 17.89], [2.184, 0.173, 18.061], [4.384, 8.018, 14.479], [2.402, 7.087, 16.842], [6.149, 7.76, 14.617], [5.874, 0.118, 18.016], [7.011, 6.522, 12.568], [5.312, 0.805, 12.875], [5.9, 5.156, 18.127], [7.744, 9.391, 16.295], [9.42, 1.372, 15.565], [7.365, 7.024, 13.91], [3.055, 5.485, 9.186], [2.53, 0.581, 16.567], [2.711, 5.693, 17.723], [5.429, 1.498, 16.455], [4.087, 7.762, 19.747], [10.47, 7.54, 14.557], [1.551, 1.04, 15.602], [9.246, 5.234, 18.05], [10.036, 9.348, 14.616]]}, "structure_after_r2SCAN": {"cell_angstrom": [10.5, 10.5, 29.0], "elements": "O Si O Si O O Si Si O Si O Si O O O O Si O O O O Si Si O O O Si O O O O O Si O O O O Si O O O O Si O O Si Si Si O O O Si O O Si O O O O O O Si Si O O O O O Si Si Si Si O Hf O O Hf O O O Hf Hf O O O Hf O Hf O Hf O O Hf O O O O Hf O O O O O Hf Hf O O Hf Hf O O Hf Hf O Hf O O Hf O O O O O O O O Hf O Hf O Hf O O O O O O Hf O O O Hf Hf Hf Nb O O Nb Be O O O O O O O Be Be Be O Nb O Nb O O O", "tags": "0011100001111100010101111001100101010111011010111111001101100000000000111122222221121211112122221211111121212222222221211112222111221212111121111111111111111111111111", "positions_angstrom": [[10.264, 2.8, 5.541], [2.263, 7.018, 7.086], [4.495, 8.433, 9.886], [6.77, 0.328, 12.197], [1.812, 8.736, 10.606], [3.798, 2.827, 8.331], [10.419, 5.594, 7.581], [8.931, 3.667, 6.05], [3.517, 6.931, 6.083], [2.474, 6.144, 12.612], [6.2, 2.937, 9.802], [4.673, 3.491, 9.558], [7.901, 4.217, 11.487], [4.122, 0.23, 10.657], [2.628, 7.058, 8.666], [5.298, 7.05, 7.907], [6.586, 6.3, 8.499], [7.472, 1.71, 11.835], [7.691, 7.498, 8.564], [8.961, 6.548, 10.716], [1.378, 5.684, 6.903], [0.457, 1.97, 15.111], [3.937, 0.137, 12.296], [8.9, 2.432, 9.89], [0.377, 0.238, 11.27], [4.754, 1.205, 6.389], [3.985, 2.627, 6.726], [6.548, 9.896, 10.87], [0.353, 1.964, 13.459], [5.816, 10.239, 8.36], [1.142, 0.468, 6.172], [3.918, 9.151, 13.043], [9.658, 3.0, 8.611], [2.577, 0.878, 12.661], [2.437, 2.69, 6.178], [1.989, 4.744, 9.837], [10.167, 6.987, 8.358], [7.617, 5.794, 11.267], [4.492, 5.022, 9.111], [6.832, 1.146, 15.154], [7.506, 3.908, 5.264], [7.701, 9.984, 13.207], [5.276, 9.855, 9.875], [3.308, 9.922, 7.482], [1.097, 7.028, 15.923], [5.055, 7.336, 6.319], [0.558, 9.647, 10.092], [9.074, 7.512, 9.424], [6.564, 5.86, 10.047], [3.843, 3.201, 10.93], [9.615, 8.933, 9.966], [2.313, 3.779, 11.044], [1.452, 8.335, 6.578], [1.031, 9.946, 8.578], [3.034, 7.837, 10.122], [1.262, 2.573, 11.087], [5.306, 8.948, 6.096], [1.138, 6.968, 13.039], [3.159, 6.697, 11.241], [5.923, 6.235, 5.454], [10.247, 4.506, 8.764], [1.723, 9.815, 7.156], [6.281, 4.722, 6.025], [6.855, 5.044, 7.514], [4.933, 3.802, 6.097], [8.547, 2.899, 7.433], [9.44, 5.187, 6.36], [0.447, 2.175, 8.026], [0.943, 2.064, 6.457], [4.836, 10.209, 7.054], [1.115, 1.39, 12.158], [7.564, 2.854, 10.716], [4.077, 5.125, 19.907], [0.598, 9.155, 18.496], [0.672, 6.224, 23.572], [0.666, 8.666, 23.634], [9.421, 2.278, 23.211], [2.417, 6.274, 21.614], [4.167, 6.223, 23.571], [2.418, 1.026, 21.63], [2.417, 7.52, 23.203], [4.078, 4.019, 18.029], [9.501, 7.931, 17.995], [9.418, 8.998, 21.821], [3.742, 7.857, 16.104], [5.92, 2.278, 23.212], [4.178, 10.384, 19.867], [5.98, 1.278, 19.561], [0.52, 3.358, 15.944], [2.419, 6.524, 19.515], [5.915, 6.278, 21.613], [8.854, 6.668, 14.536], [0.671, 4.861, 22.096], [2.418, 3.744, 21.814], [7.669, 8.666, 23.636], [0.669, 3.423, 23.63], [7.616, 10.363, 19.936], [9.418, 7.522, 23.204], [9.461, 10.404, 18.118], [5.936, 8.014, 17.986], [2.302, 8.067, 18.016], [4.088, 0.07, 16.24], [4.294, 2.435, 19.43], [9.465, 6.498, 19.476], [4.168, 10.113, 22.112], [0.703, -0.073, 20.035], [9.421, 6.274, 21.617], [0.425, 3.745, 17.95], [7.67, 10.114, 22.114], [5.92, 3.749, 21.817], [7.67, 0.981, 23.589], [2.419, 2.276, 23.212], [0.668, 10.113, 22.112], [9.422, 3.744, 21.812], [7.672, 4.86, 22.093], [0.672, 0.979, 23.588], [4.167, 8.664, 23.632], [9.38, 1.304, 19.539], [4.17, 0.978, 23.587], [2.34, 2.967, 18.057], [3.634, 6.345, 13.752], [0.666, 7.689, 19.889], [9.251, 2.628, 17.965], [5.92, 9.002, 21.824], [7.672, 3.423, 23.626], [5.919, 1.03, 21.63], [5.918, 7.52, 23.203], [0.759, 5.142, 19.728], [7.757, 9.069, 18.274], [2.188, 4.581, 12.468], [4.168, 4.86, 22.095], [2.418, 8.999, 21.821], [7.684, 5.15, 20.002], [9.42, 1.025, 21.631], [7.69, 7.601, 19.709], [7.667, 6.226, 23.567], [4.484, 2.946, 16.254], [2.406, 1.449, 19.498], [0.59, 2.413, 19.63], [7.648, 2.472, 19.94], [4.168, 3.421, 23.628], [7.692, 3.889, 18.433], [4.238, 9.117, 18.176], [5.905, 6.538, 19.469], [8.446, 10.367, 14.93], [6.397, 2.412, 17.791], [2.233, 0.112, 17.959], [4.453, 7.884, 14.403], [2.466, 7.017, 16.765], [6.204, 7.608, 14.641], [5.923, 0.027, 17.912], [7.053, 6.454, 12.575], [5.332, 0.728, 12.868], [5.956, 5.056, 18.037], [7.802, 9.293, 16.21], [9.506, 1.272, 15.49], [7.423, 6.881, 13.938], [3.085, 5.468, 9.19], [2.598, 0.491, 16.47], [2.795, 5.627, 17.624], [5.495, 1.4, 16.36], [4.158, 7.673, 19.665], [10.505, 7.435, 14.522], [1.626, 0.969, 15.501], [9.308, 5.141, 17.962], [10.075, 9.238, 14.535]]}, "run_times": ["melt and quench of 2 cells with the learned potential PET-MAD, 64 runs (166 atoms): 3,505 to 8,430 s each on 4 vCPUs (AMD EPYC).", "r²SCAN relaxation, 128 runs (166 atoms): 115 to 928 s each on 16 vCPUs (AMD EPYC, Intel Xeon).", "HSE06 single point, 4 runs (166 atoms): 408 to 660 s each on 16 vCPUs (AMD EPYC, Intel Xeon)."]}